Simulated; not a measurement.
{"formula": "BaCO3", "space_group": "Pmmn", "property": "point defect", "of": {"defect": "S on O's site", "site": ["O", "4e", 0.25, 0.5486, 0.6342]}, "method": {"name": "r²SCAN supercell at one k-point, searched from several starting structures in PBEsol, relaxed in VASP, given its energies by single points in our DFT code, corrected for its size, and set against HSE06's band edges", "program": "VASP 6.6.1 for the supercells' structures, with our DFT code for their energies, our DFT code for the band edges and the permittivity, and pydefect 0.10.1 for the correction", "known_error": "This sort of defect wasn't checked systematically, but donors' levels deeper than 0.1 eV were 0.4 eV from measured ones on average, and anion vacancies' 0.6 eV; formation energies were 0.5 eV off for Schottky and Frenkel pairs, nearly all in halides, and a like calculation of neutral oxygen vacancies was 0.8 eV off. All those tests but the oxygen vacancies' had VASP's energies for the supercells, and not our DFT code's. The cells weren't relaxed again in our DFT code, which would usually change the energies only slightly."}, "notes": ["The remaining notes are on the crystal's structure and ground state.", "The gap in r²SCAN is typically 20 to 30% too narrow, by our tests."], "caution": "Some of these results are doubtful; see the notes after them.", "values": {"host_band_gap_eV": 6.47, "stable_charges": [1, 0], "further_charges_may_be_stable": true, "transition_levels": [{"charges": "+1/0", "above_valence_band_eV": 0.89, "below_conduction_band_eV": 5.58}], "formation_energy_with_fermi_level_at_valence_band_top_eV": {"+1": 0.49, "0": 1.39}, "formation_energy_with_fermi_level_in_mid_gap_eV": 1.39, "growth_for_these_energies": {"favours_the_defect": "most", "chemical_potentials_from_elements_at_0_K_eV": {"S": -0.23, "O": -2.46}, "in_equilibrium_with": ["elemental C", "solid BaS from the Materials Project", "solid BaSO₄ from the Materials Project"]}, "unpaired_electrons": {"+1": 1, "0": 0}}, "structure": {"origin_choice": 2, "cell": {"a": 5.188, "b": 5.539, "c": 4.627}, "sites": [["Ba", "2a", 0.25, 0.25, 0.1226], ["C", "2b", 0.25, 0.75, 0.4952], ["O", "2b", 0.25, 0.75, 0.216], ["O", "4e", 0.25, 0.5486, 0.6342]], "relaxed_in": "r²SCAN", "starting_structure": "a calculated one from the Materials Cloud three-dimensional crystals database, as copied in the data set Massive Atomic Diversity"}, "ground_state": {"method": "r²SCAN", "program": "our DFT code", "energy_above_hull_meV_per_atom": 47, "magnetic_order": "none"}, "notes_on_the_results": {"notes": ["Charges from +2 to −2 were calculated, in a supercell of 80 atoms whose images lie 10.8 Å apart. There, at one mean-value k-point, away from Γ, VASP relaxed 16 defect structures with PBEsol, and then, with r²SCAN, the best at each charge that the defect held. A relaxation stops, often at its first step in the second functional, once it is predicted to gain under 4 meV more in the first or 8 meV in the second, and that gain is counted. One that runs out of steps may have up to 50 meV left. The size correction (after Kumagai and Oba) uses a static permittivity of 10.7 to 15.8 by axis. Of two sites it is on the one that is lowest at a charge of 0, by 0.07 eV in PBEsol. Its other charges were started only there, and on another site its levels may differ.", "Aligned by the mean electrostatic potential, HSE06's valence-band top lies 0.89 eV below r²SCAN's, and its conduction-band bottom 0.40 eV above r²SCAN's, whose gap is 5.19 eV with the supercell's settings. Unless it is said below, a deep level stays put while those edges move, so its depth changes by that edge's shift.", "The formation energies and levels are from single points in our DFT code with r²SCAN, at the same k-point, on the structures that VASP relaxed: the perfect cell's and the defect's at charges of +2, +1, 0, −1 and −2. The elements' energies are our DFT code's too, as the chemical potentials are. The structures, the spins, the orbitals that decide which states count and the relaxation that follows a capture are VASP's. So are r²SCAN's own gap and band edges above, and the energy by which the perfect crystal traps a carrier, which therefore compares only roughly with the energies here.", "At a charge of 0, it has 1 C at 1.71 Å, where O had 1 C at 1.29 Å. At a charge of −1, with one unpaired electron and 51% of the atoms' spin on one C, it has 1 C at 1.77 Å, where O had 1 C at 1.29 Å, and lies 0.3 Å off the site. At a charge of +1, with one unpaired electron and 52% of the atoms' spin on one S, it has 1 C at 1.73 Å, where O had 1 C at 1.29 Å. At a charge of −2, it has 1 C at 1.93 Å and 1 Ba at 2.83 Å, where O had 1 C at 1.29 Å and 1 Ba at 2.80 Å, and lies 0.3 Å off the site.", "The following capture's numbers are only for information, and aren't settled, since the energy of one of its two charges isn't. At a charge of −1 the defect can capture a hole from the valence-band top, which frees 5.22 eV. The atoms then move, by 3.4 amu^½ Å in mass-weighted distance, and give 1.70 eV to phonons, so the emission peaks at 3.53 eV. Of that relaxation, 0.46 eV is the correction for the cell's size, mostly for the ions' polarisation beyond it. The motion and its forces are only those within the cell. By the forces that set off that motion, the phonons' mean energy is 88 meV, and so the Huang–Rhys factor is 19. That makes the band 0.91 eV wide at half its height in the cold, and 0.94 eV at 300 K. The two states' parabolas cross 1.8 eV up, which is the classical barrier to capture without light. Any error in HSE06's gap passes into these energies.", "At a charge of −1, but for the move of the conduction-band bottom to HSE06's, electrons are bound hardly more deeply than in the perfect crystal, if at all, and may lie on the host. So that charge isn't counted. Whether a charge more negative than 0 is stable isn't known, since that turns on an energy that this method can't give.", "These numbers aren't settled, and are only for information. With the Fermi level at the valence-band top, the formation energy came out at 6.61 eV at a charge of −1 and 12.04 eV at −2. Counted from the valence-band top, the runs put the level (0/−1) at 5.22 eV and the level (−1/−2) at 5.43 eV.", "With the Fermi level at the valence-band top, the formation energy is 1.90 eV at a charge of +2. By these runs that charge is never stable, and in a larger cell the defect may not keep it.", "O₂ is taken as no richer than at 1000 K and 1 bar, and all else is at 0 K. The supercell's shape and volume were held, and the strain around this S reaches its images, so the formation energies may be too high or too low.", "By this method, the last hole at a charge of +1 is bound hardly more deeply, if at all, than one that traps itself in the perfect crystal, which gains 0.76 eV with its self-interaction avoided. So it may belong or pass to the host, and that charge may not be stable. An electron that might trap itself beside it wasn't sought. Only the nearest neighbours are listed, so longer bonds may be left out. HSE06 often makes so wide a gap too narrow, by a few tenths of an eV or, in the widest, by over 2 eV, so levels may lie further from one edge or both than is given, and one just inside the true gap may be missed. The edges' error also passes into the formation energies of charged states, and of those with a shallow or localised carrier.", "The remaining notes are on the crystal's structure and ground state.", "The crystal lies 47 meV per atom above another structure of this formula, a measured one (COD 9013804) in space group Pnma."]}, "run_times": {"this_property": ["Our DFT code, r²SCAN single point (10 atoms, 72 k-points): 6 s on 4 vCPUs (AMD EPYC).", "Our DFT code, HSE06 single point with band energies (10 atoms, 36 k-points, bands at 4 k-points): 25 s on 16 vCPUs (AMD EPYC).", "Our DFT code, r²SCAN single point with band energies (10 atoms, 192 k-points, bands at 4 k-points): 10 s on 4 vCPUs (AMD EPYC).", "Our DFT code, r²SCAN DFPT Γ-point phonons, permittivity and Born charges with their ground state (10 atoms, 72 k-points, further k-points of its own for the field's response): 20 s on 16 vCPUs (AMD EPYC).", "pydefect, finite-size charge corrections, 17 runs: 2 to 3 s each on 4 vCPUs (AMD EPYC), summing to 37 s.", "Our DFT code, r²SCAN single point, 6 runs (80 atoms, 1 k-point): from 26 s to 1.7 min (spin-polarised, charged cell) on 4 vCPUs (Intel Xeon), summing to 5.5 min.", "Its runs, timed or not, include those on the perfect crystal, and any on an element, but not those behind its hull of competing phases."]}}